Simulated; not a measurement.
{"formula": "CaMg(CO3)2", "space_group": "R-3", "property": "Bader charges", "method": {"name": "r²SCAN, with Bader's analysis of the density", "program": "our DFT code", "known_error": "In our tests on over 100 crystals, our DFT code's and VASP's mean charges of an element differed by 0.01 e in the median, and by about 0.3 e at most, in perchlorates, where our DFT code's match a calculation with all the electrons."}, "notes": ["A Bader charge is not an oxidation state: in a salt it's usually smaller, and in an alloy it also counts how the atoms share the space.", "Our own script averages the atoms' charges, and gives any maximum of the density on a bond between two like atoms of a non-metal or metalloid to those atoms.", "The remaining notes are on the crystal's structure and ground state.", "The gap in r²SCAN is typically 20 to 30% too narrow, by our tests."], "values": {"mean_charges_e": {"Ca": 1.67, "Mg": 1.78, "C": 2.38, "O": -1.37}, "mean_basin_volumes_Å3": {"Ca": 11.9, "Mg": 4.7, "C": 3.0, "O": 14.0}}, "structure": {"cell": {"a": 4.81, "c": 15.938}, "sites": [["Ca", "3a", 0, 0, 0], ["Mg", "3b", 0, 0, 0.5], ["C", "6c", 0, 0, 0.2427], ["O", "18f", 0.0344, 0.2827, 0.2437]], "relaxed_in": "r²SCAN", "starting_structure": "a measured one from the Crystallography Open Database"}, "ground_state": {"method": "r²SCAN", "program": "our DFT code", "energy_above_hull_meV_per_atom": 0, "magnetic_order": "none"}, "run_times": {"this_property": ["Our DFT code, r²SCAN single point with Bader charges (10 atoms, 432 k-points): 10 s on 4 vCPUs (AMD EPYC)."]}}